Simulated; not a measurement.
{"formula": "NiRh3Ga2", "space_group": "P-3m1", "property": "surface energy and work function", "of": {"face": "(1 0 -1 0)", "termination": "RhGa, with NiRh at 1.21 Å beneath it as cut"}, "method": {"name": "r²SCAN on a slab", "program": "dft", "known_error": "In our r²SCAN tests on four faces of Fe and Ni, work functions were 0.25 to 1.0 eV too low, and Fe's mean surface energy matched measurement; other magnets' are untested."}, "notes": ["The slab was started in the crystal's magnetic order, and no other was tried at the face.", "The surface stress is rough: in our test on one face of a metal, it went from 0.8 to 1.9 N/m with the mesh and the thickness.", "The moments are sizes, for each element's outermost atoms, however deep those lie. Each is within a sphere whose radius is about 0.4 of its atom's shortest bond, so a change in that bond at the face changes the value by that alone.", "The cut breaks 27.7 Rh–Ga (2.55 to 2.60 Å), 18.5 Rh–Rh (2.96 to 2.99 Å), 9.2 Ni–Ga (2.94 Å) and 9.2 Ni–Rh (2.58 Å) bonds per nm², for the two new faces together.", "The slab is bare and stoichiometric. A learned potential (PET-OMat) chose its cut and starting positions, from which r²SCAN relaxed it. A reconstruction may have been missed, and no other thickness was tried.", "The remaining notes are on the crystal's structure and ground state.", "r²SCAN can give a metal moments that are too large, or that the real one lacks, and can choose the wrong order."], "structure": {"cell": {"a": 4.205, "c": 5.152}, "sites": [["Ni", "1a", 0, 0, 0], ["Rh", "1b", 0, 0, 0.5], ["Rh", "2d", "1/3", "2/3", 0.1697], ["Ga", "2d", "1/3", "2/3", 0.6799]], "relaxed_in": "r²SCAN", "starting_structure": "a guess, made by putting other elements into another crystal's structure, and relaxing or resizing it with learned potentials", "slab": {"atoms": 18, "thickness_A": 10.9, "surface_cell": {"a": 4.21, "b": 5.15, "gamma": 90.0}}}, "values": {"surface_energy_J_per_m2": 2.13, "work_function_eV": 4.5, "tensile_surface_stress_averaged_over_directions_N_per_m": 2.6, "outer_atoms_move_out_from_slab_middle_A": {"Rh": -0.15, "Ga": -0.05}, "moment_within_spheres_of_topmost_atoms_μB": {"Rh": 0.55, "Ni": 1.05}, "their_moment_within_spheres_in_the_crystal_μB": {"Rh": 0.32, "Ni": 1.06}}, "ground_state": {"method": "r²SCAN", "program": "dft", "energy_above_hull_meV_per_atom": 0, "magnetic_order": "ferromagnetic"}, "notes_on_the_results": {"notes": ["Another cut of this face gives 2.1 J/m²."]}, "run_times": {"this_property": ["The learned potential PET-OMat, first guess at the structure, which DFT may not use (6 atoms): 7 s on 4 vCPUs (AMD EPYC).", "The learned potential PET-OMat, screening and relaxations of candidate slabs, 3 runs (at most 96 atoms): from 20 s (1 face) to 2.9 min (14 faces) on 16 vCPUs, summing to 3.8 min.", "r²SCAN relaxation in a fixed cell, 5 runs (spin-polarised, cell with vacuum): from 23 s (12 atoms, 81 k-points, 4 steps) to 2.9 min (36 atoms, 35 k-points, 5 steps) on 16 vCPUs (Intel Xeon), summing to 8.7 min.", "r²SCAN single point, 10 runs (spin-polarised): from 28 s (6 atoms, 13×13×13 k-mesh) to 5.4 min (36 atoms, 77 k-points, cell with vacuum) on 16 vCPUs, summing to 21 min.", "Together these used 9.1 vCPU-hours.", "These runs were for 5 cuts of its faces together."]}}